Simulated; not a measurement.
{"formula": "Zr2RhGa2", "space_group": "P4/mbm", "property": "relaxed structure and formation energy", "method": {"name": "r²SCAN", "program": "dft", "known_error": "On alloys and other crystals with few anions or none in our tests, it missed measured formation enthalpies by 0.05 eV per atom and volumes by 1.5% on average. Its competing phases and elements may have used any of our builds. Put on one zero, their energies agreed within 0.13 meV per atom in nine of ten, but about one magnetic run in fifty ended in another state."}, "notes": ["A learned potential took the relaxation's first steps, and DFT finished it. No distortion of lower symmetry was looked for, except any that an order of spins or orbitals brings, so the crystal may be unstable against one.", "The hull is built from a list of measured and predicted phases of these elements, in the same method. Most of those were relaxed by a learned potential and then loosely by DFT, which in a few left the potential's cell as it was.", "In our tests the cohesive energies of 22 transition metals missed by 0.4 eV per atom on average, and a compound carries its elements' errors in proportion.", "The states at the Fermi level are averaged over about 0.1 eV.", "The formation energy is relative to ω-Zr (lower in r²SCAN than its usual form), fcc Rh and α-Ga.", "Our list of phases has no other structure of this formula, so none was compared."], "structure": {"cell": {"a": 6.608, "c": 4.035}, "sites": [["Zr", "4g", 0.1725, 0.6725, 0], ["Rh", "2b", 0, 0, 0.5], ["Ga", "4h", 0.366, 0.866, 0.5]], "relaxed_in": "r²SCAN", "before_relaxation": {"source": "a calculated one from the Alexandria database", "space_group": "P4/mbm", "cell": {"a": 6.657, "c": 4.048}, "sites": [["Zr", "4g", 0.1718, 0.6718, 0], ["Rh", "2b", 0, 0, 0.5], ["Ga", "4h", 0.3658, 0.8658, 0.5]]}}, "values": {"formation_energy_eV_per_atom": -0.791, "energy_above_hull_meV_per_atom": 39, "cohesive_energy_eV_per_atom": 5.29, "band_gap_eV": 0.0, "states_at_fermi_level_per_eV_per_atom": 0.51, "unenhanced_sommerfeld_coefficient_mJ_per_K2_per_mol_of_atoms": 1.19, "density_g_per_cm3": 8.01, "volume_Å3_per_atom": 17.62, "magnetic_order": "none", "dimensions_of_bonding": 3, "is_polar": false, "nearest_neighbours_Å": {"Ga–Ga": 2.5, "Rh–Ga": 2.58, "Zr–Ga": 2.71}, "neighbours": {"Zr": "6 Ga (2 at 2.71 and 4 at 2.87 Å), 4 Rh at 3.17 Å and 5 Zr (1 at 3.22 and 4 at 3.46 Å)", "Rh": "4 Ga at 2.58 Å and 8 Zr at 3.17 Å [cuboctahedron]", "Ga": "1 Ga at 2.50 Å, 2 Rh at 2.58 Å and 6 Zr (2 at 2.71 and 4 at 2.87 Å)"}, "lowest_mixture_of_other_formulas": [{"formula": "ZrRhGa", "space_group": "P-62m", "share_of_atoms": 0.6, "formation_energy_eV_per_atom": -0.9, "structure_is_from": "the Materials Project"}, {"formula": "ZrGa", "space_group": "I4_1/amd", "share_of_atoms": 0.4, "formation_energy_eV_per_atom": -0.724, "structure_is_from": "the Materials Project"}], "energy_above_that_mixture_meV_per_atom": 39}, "notes_on_the_results": {"notes": ["No lower state came from starting with parallel or opposed spins."]}, "run_times": {"relaxation_and_ground_state": ["The learned potential PET-MAD, first guess at the structure, which DFT may not use (10 atoms): 12 s on 4 vCPUs (AMD EPYC).", "r²SCAN single point, 11 runs: from 7 s (10 atoms, 192 k-points, light settings) to 31 s (20 atoms, 96 k-points, spin-polarised, light settings) on 4 vCPUs (AMD EPYC), summing to 3.1 min.", "r²SCAN single point (20 atoms, 96 k-points, spin-polarised, light settings): 15 s on 16 vCPUs (AMD EPYC).", "r²SCAN relaxation (10 atoms, 216 k-points, 5 steps): 19 s on 4 vCPUs (AMD EPYC).", "r²SCAN single point with band energies (10 atoms, 250 k-points, bands at 138 k-points): 9 s on 16 vCPUs (AMD EPYC).", "Together these used 21 vCPU-minutes."]}}